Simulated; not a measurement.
{"formula": "ZnGa2O4", "space_group": "Fd-3m", "property": "the gap and the moments in a hybrid functional", "method": {"name": "a hybrid functional, starting from the crystal as relaxed in r²SCAN", "program": "dft", "settings": {"hybrid": "B3LYP"}, "run_in": "B3LYP", "as_run": ["The DFT code calculated the crystal as relaxed in r²SCAN, with no atom moved, in B3LYP, which has 20% exact exchange at every range, with parameters fitted to molecules."], "in_general": "Bands and any moments are made self-consistent in the hybrid from the ground state's magnetic order, with atoms held and without spin–orbit coupling. The less a crystal screens, the more exact exchange it needs. In our tests against 125 nonmagnetic solids' measured gaps, HSE06 was mostly nearer where PBE0 gave under 5 eV, which averaged 0.5 too wide. PBE0 was nearer above. Beyond 6.5 eV both fell short. The DFT code gives the levels and the moments, and our own scripts find the band edges among them."}, "notes": ["The DFT code calculated the crystal as relaxed in r²SCAN, with no atom moved, in B3LYP, which has 20% exact exchange at every range, with parameters fitted to molecules."], "values": {"band_gap_by_B3LYP_in_eV": 4.73}, "structure": {"origin_choice": 2, "cell": {"a": 8.328}, "sites": [["Zn", "8a", 0.125, 0.125, 0.125], ["Ga", "16d", 0.5, 0.5, 0.5], ["O", "32e", 0.2616, 0.2616, 0.2616]], "relaxed_in": "r²SCAN", "starting_structure": "a calculated one from the Materials Project"}, "notes_on_the_results": {"notes": ["Band gap (B3LYP): 4.73 eV, indirect, from a point near k = (0.56, 0.56, 0) to Γ. The least direct gap is 4.93 eV, at Γ. r²SCAN's own gap is 3.24 eV, and its least direct gap is 3.42 eV. Here k is in the reciprocal axes of the conventional cell."]}, "run_times": {"this_calculation": ["B3LYP single point with band energies (14 atoms, 4×4×4 k-mesh, bands at 1 k-point): 30 s on 16 vCPUs (Intel Xeon)."]}}